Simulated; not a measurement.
{"formula": "TiMo3N4", "space_group": "Pm-3m", "property": "vacancy", "of": {"defect": "Ti vacancy", "charge": 0}, "method": {"name": "r²SCAN supercell, relaxed in a fixed cell", "program": "dft", "known_error": "In 25 pure metals the vacancy's energy was 0.3 eV from the measured one on average and up to 1.1 eV off; no alloy or metallic compound was checked, and of magnetic compounds only two oxides, whose O vacancies were 0.3 and 0.9 eV too high."}, "notes": ["Those differ slightly, which adds to the error of any difference between the runs, and can by itself fail a check."], "caution": "The crystal's structure or ground state is in some doubt; see the notes after the results.", "structure": {"cell": {"a": 4.32}, "sites": [["Ti", "1a", 0, 0, 0], ["Mo", "3c", 0, 0.5, 0.5], ["N", "1b", 0.5, 0.5, 0.5], ["N", "3d", 0.5, 0, 0]], "relaxed_in": "r²SCAN", "starting_structure": "an ordered model of a disordered alloy, made by putting other elements into a structure from the Materials Project or the Crystallography Open Database and relaxing it with the learned potential PET-OMat"}, "values": {"formation_energy_with_its_atom_put_in_its_element_eV": null, "element_as": null, "change_of_net_moment_muB": null}, "ground_state": {"method": "r²SCAN", "program": "dft", "energy_above_hull_meV_per_atom": 311, "magnetic_order": "ferrimagnetic"}, "notes_on_the_results": {"notes": ["Its energy isn't settled. The crystal itself has a lower form, into which the defect lets it relax. With the atom put back, the supercell of 72 atoms relaxes to 110 meV per atom under the crystal, or 7.93 eV in all. There Mo has moved furthest, by 0.33 Å, and to within 0.1 Å the space group is P-1. It changes the moments of atoms over 5.3 Å away by up to 0.9 μB, so the supercell has left the crystal's magnetic state. In a supercell of 72 atoms that repeats every 9.7 Å, the calculation gave 2.54 eV for the vacancy, against ω-Ti (space group P6/mmm, lower in r²SCAN than its usual form). The vacancy is set against the supercell relaxed without it, which lies 7.93 eV under the undistorted crystal. The cell's net moment changed by −4.66 μB. A lone vacancy's energy in this crystal may be very different, so nothing here counts as a value. A learned potential (PET-OMat) finds the crystal itself ready to distort, as DFT does, so DFT started from the undistorted crystal. Other minima weren't looked for, and one may be lower.", "The remaining notes are on the crystal's structure and ground state.", "Only some starts reach its moments, and DFT often gives such a metal moments that the real one lacks, so this one's may not be real."]}, "run_times": {"this_property": ["The learned potential PET-OMat, relaxations of a supercell with a vacancy (71 atoms, 1 defect position): 44 s on 16 vCPUs (AMD EPYC).", "r²SCAN relaxation in a fixed cell, 3 runs (3×3×3 k-mesh, spin-polarised): from 5.4 min (72 atoms, 9 steps) to 27 min (71 atoms, 23 steps) on 16 vCPUs, summing to 39 min.", "r²SCAN relaxation in a fixed cell, with its SCF unconverged (71 atoms, 3×3×3 k-mesh, spin-polarised, 5 steps): 75 min on 16 vCPUs (Intel Xeon).", "r²SCAN relaxation in a fixed cell (71 atoms, 3×3×3 k-mesh, spin-polarised, 20 steps): 3.2 h on 32 vCPUs (AMD EPYC).", "r²SCAN single point, 3 runs: from 60 s (8 atoms, 1,944 k-points, spin-polarised) to 8.4 min (71 atoms, 6×6×6 k-mesh, spin-polarised) on 16 vCPUs (AMD EPYC), summing to 13 min.", "r²SCAN single point (8 atoms, 243 k-points, spin-polarised): 2.0 min on 4 vCPUs (Intel Xeon).", "Together these used 135 vCPU-hours.", "Its runs, timed or not, include those on the perfect crystal, but not any shared ones behind its element's energy."]}}